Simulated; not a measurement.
{"formula": "CaHI2", "space_group": "C2/m", "property": "spin–orbit splittings at the band edges", "method": {"name": "r²SCAN with spin–orbit coupling", "program": "dft", "known_error": "In our tests on 11 semiconductors with no atom heavier than tellurium, r²SCAN's split-off energies were typically 5% under the measured ones (in Carrier and Wei, arXiv:cond-mat/0403409), while its gaps are usually too narrow, and its spin splittings have had only one test against measurement (Sakano et al., arXiv:1205.3005)."}, "notes": ["The bands, and so the gap, were made self-consistent with spin–orbit coupling, with no atom moved.", "The crystal has an inversion, which with time reversal keeps every level twofold, so no band's spins are split.", "Coordinates of k are in the reciprocal axes of the conventional cell.", "The remaining notes are on the crystal's structure and ground state.", "The gap of a halide in r²SCAN+rVV10 is typically 25 to 35% too narrow, by our tests.", "With spin–orbit coupling a gap in r²SCAN+rVV10 is usually too narrow, so it needn't be nearer the real one than the gap without."], "caution": "The crystal's structure or ground state is in some doubt; see the notes after the results.", "structure": {"cell": {"a": 16.951, "b": 4.508, "c": 7.828, "beta": 116.6}, "sites": [["Ca", "4i", 0.2448, 1, 0.2453], ["H", "4i", 0.0011, 1, 0.9537], ["I", "4i", 0.1361, 1, 0.7973], ["I", "4i", 0.3665, 1, 0.6868]], "relaxed_in": "r²SCAN+rVV10", "starting_structure": "a calculated one from the Alexandria database"}, "values": {"r²SCAN_gap_without_the_coupling_eV": 4.34, "r²SCAN_gap_with_the_coupling_eV": 4.01, "valence_top_at": "Γ", "conduction_bottom_at": "near k = (0.02, 0.48, −0.5)", "valence_spin_splitting_meV": 0, "valence_spin_splitting_coefficient_α_eV_Å": 0, "conduction_spin_splitting_meV": 0, "conduction_spin_splitting_coefficient_α_eV_Å": 0}, "ground_state": {"method": "r²SCAN+rVV10", "program": "dft", "energy_above_hull_meV_per_atom": 20, "magnetic_order": "none"}, "notes_on_the_results": {"notes": ["Without the coupling, neither edge is a threefold level that lies clear of the other bands, so no split-off energy is given.", "The remaining notes are on the crystal's structure and ground state.", "The crystal's relaxation moved far from the starting structure.", "The crystal's relaxation began in space group P-1 with 8 atoms in the primitive cell, and ended within 0.03 Å of the higher symmetry of space group C2/m."]}, "run_times": {"this_property": ["r²SCAN single point (8 atoms, 45 k-points): 9 s on 4 vCPUs (Intel Xeon).", "r²SCAN single point (8 atoms, 160 k-points): 8 s on 16 vCPUs (AMD EPYC).", "r²SCAN single point with band energies (8 atoms, 45 k-points, bands at 170 k-points): 7 s on 16 vCPUs (AMD EPYC).", "r²SCAN single point with band energies (8 atoms, 45 k-points, bands at 51 k-points): 12 s on 4 vCPUs (AMD EPYC).", "r²SCAN+SOC single point with band energies (8 atoms, 45 k-points, with a search for the band edges over many further k-points): 10 s on 16 vCPUs (AMD EPYC).", "Together these used 8.1 vCPU-minutes."]}}